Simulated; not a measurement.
{"series": "Permittivity and gap: a (hkl) superlattice of rock-salt MgO and BeO, with 1 and 1 planes of cations in turn, stress-free", "what_changes": "the layers' plane", "about": "These values are gathered from the members' own records, and the series may have further members that aren't given here. A pair of members is compared in the methods that have both. The methods disagree on it if two put it in opposite orders, each by more than any stated margin, and it's otherwise too close to tell if one is within that margin. Signs are counted likewise. A percentage is null where the mean size is within the margin. Agreement between methods doesn't show that they're right.", "quantities": [{"quantity": "1000 over the static permittivity normal to the layers", "methods_and_checks": ["DFT in VASP at 0 K, in small ordered cells, from structures that the learned potential PET-MAD proposed. Each functional has its own relaxations. Of the checks against measurements that bear on such cells, r²SCAN+rVV10 passed 2 and missed none, as the members' records say. None was of a superlattice. Measured films of about Mg₁₃Be₃O₁₆ have a permittivity of 18 (Lee and others), nearly twice MgO's, which this method misses: r²SCAN+rVV10 gives about 9.6, against MgO's 9.5."], "members": [{"member": "(001)", "note": "By formal charges, its ions' shifts give a polarisation in µC/cm² of 57.5 in r²SCAN+rVV10, 56.8 in PBEsol and 57.3 in the LDA. Its own record lists a doubt.", "r²SCAN+rVV10": 133.6, "PBEsol": 130.9, "LDA": 132.1}, {"member": "(110)", "note": "By formal charges, its ions' shifts give a polarisation in µC/cm² of 57.5 in r²SCAN+rVV10, 56.8 in PBEsol and 57.3 in the LDA. Its own record lists a doubt.", "r²SCAN+rVV10": 130.4, "PBEsol": 123.6, "LDA": 129.3}, {"member": "(111)", "note": "It has no value, as its own record explains."}], "agreement": {"margin": 1.0, "all methods": {"on_each_member's_sign": {"agree": 2, "disagree": 0}, "on_each_pair's_order": {"agree": 1, "disagree": 0}}, "PBEsol against r²SCAN+rVV10": {"on_each_member's_sign": {"agree": 2, "disagree": 0}, "on_each_pair's_order": {"agree": 1, "disagree": 0}, "mean_difference": -4.75, "mean_absolute_difference_as_percent_of_the_mean_size": 3.6, "mean_absolute_difference_in_changes_between_members_as_percent_of_their_mean_size": 128.1}, "LDA against r²SCAN+rVV10": {"on_each_member's_sign": {"agree": 2, "disagree": 0}, "on_each_pair's_order": {"agree": 1, "disagree": 0}, "mean_difference": -1.3, "mean_absolute_difference_as_percent_of_the_mean_size": 1.0, "mean_absolute_difference_in_changes_between_members_as_percent_of_their_mean_size": 12.5}}}, {"quantity": "1000 over the mean static permittivity", "methods_and_checks": ["DFT in VASP at 0 K, in small ordered cells, from structures that the learned potential PET-MAD proposed. Each functional has its own relaxations. Of the checks against measurements that bear on such cells, r²SCAN+rVV10 passed 2 and missed none, as the members' records say. None was of a superlattice. Measured films of about Mg₁₃Be₃O₁₆ have a permittivity of 18 (Lee and others), nearly twice MgO's, which this method misses: r²SCAN+rVV10 gives about 9.6, against MgO's 9.5."], "members": [{"member": "(001)", "note": "By formal charges, its ions' shifts give a polarisation in µC/cm² of 57.5 in r²SCAN+rVV10, 56.8 in PBEsol and 57.3 in the LDA. Its own record lists a doubt.", "r²SCAN+rVV10": 131.3, "PBEsol": 125.8, "LDA": 130.0}, {"member": "(110)", "note": "By formal charges, its ions' shifts give a polarisation in µC/cm² of 57.5 in r²SCAN+rVV10, 56.8 in PBEsol and 57.3 in the LDA. Its own record lists a doubt.", "r²SCAN+rVV10": 131.2, "PBEsol": 125.7, "LDA": 130.0}, {"member": "(111)", "note": "It has no value, as its own record explains."}], "agreement": {"margin": 0.9, "all methods": {"on_each_member's_sign": {"agree": 2, "disagree": 0}, "on_each_pair's_order": {"agree": 0, "disagree": 0, "too_close_to_tell": 1}}, "PBEsol against r²SCAN+rVV10": {"on_each_member's_sign": {"agree": 2, "disagree": 0}, "on_each_pair's_order": {"agree": 0, "disagree": 0, "too_close_to_tell": 1}, "mean_difference": -5.5, "mean_absolute_difference_as_percent_of_the_mean_size": 4.2, "mean_absolute_difference_in_changes_between_members_as_percent_of_their_mean_size": null}, "LDA against r²SCAN+rVV10": {"on_each_member's_sign": {"agree": 2, "disagree": 0}, "on_each_pair's_order": {"agree": 0, "disagree": 0, "too_close_to_tell": 1}, "mean_difference": -1.25, "mean_absolute_difference_as_percent_of_the_mean_size": 1.0, "mean_absolute_difference_in_changes_between_members_as_percent_of_their_mean_size": null}}}, {"quantity": "the permittivity between fields of ±1 MV/cm normal to the layers", "methods_and_checks": ["DFT in VASP at 0 K, in small ordered cells, from structures that the learned potential PET-MAD proposed. Each functional has its own relaxations. For such cells it has no check against measurements."], "members": [{"member": "(001)", "note": "Its own record lists a doubt.", "r²SCAN+rVV10": 7.48, "PBEsol": 7.64, "LDA": 7.57}, {"member": "(110)", "note": "Its own record lists a doubt.", "r²SCAN+rVV10": 7.66, "PBEsol": 8.09, "LDA": 7.73}, {"member": "(111)", "note": "It has no value, as its own record explains."}], "agreement": {"margin": 0.2, "all methods": {"on_each_member's_sign": {"agree": 2, "disagree": 0}, "on_each_pair's_order": {"agree": 0, "disagree": 0, "too_close_to_tell": 1}}, "PBEsol against r²SCAN+rVV10": {"on_each_member's_sign": {"agree": 2, "disagree": 0}, "on_each_pair's_order": {"agree": 0, "disagree": 0, "too_close_to_tell": 1}, "mean_difference": 0.295, "mean_absolute_difference_as_percent_of_the_mean_size": 3.9, "mean_absolute_difference_in_changes_between_members_as_percent_of_their_mean_size": null}, "LDA against r²SCAN+rVV10": {"on_each_member's_sign": {"agree": 2, "disagree": 0}, "on_each_pair's_order": {"agree": 0, "disagree": 0, "too_close_to_tell": 1}, "mean_difference": 0.08, "mean_absolute_difference_as_percent_of_the_mean_size": 1.1, "mean_absolute_difference_in_changes_between_members_as_percent_of_their_mean_size": null}}}, {"quantity": "the gap, in eV", "methods_and_checks": ["DFT in VASP at 0 K, in small ordered cells, from structures that the learned potential PET-MAD proposed. Each functional has its own relaxations, but for the hybrids and any G₀W₀, which are on the r²SCAN+rVV10 structures. Of the checks against measurements that bear on such cells, HSE06 passed 1 and missed none, as the members' records say. None was of a superlattice."], "members": [{"member": "(001)", "note": "Its own record lists a doubt.", "r²SCAN+rVV10": 5.63, "PBEsol": 4.7, "LDA": 4.96, "HSE06": 6.69, "dielectric-dependent hybrid": 8.21}, {"member": "(110)", "note": "Its own record lists a doubt.", "r²SCAN+rVV10": 5.63, "PBEsol": 4.7, "LDA": 4.96, "HSE06": 6.69, "dielectric-dependent hybrid": 8.21}, {"member": "(111)", "note": "Its own record lists a doubt.", "r²SCAN+rVV10": 6.17, "PBEsol": 5.33, "LDA": 5.8, "HSE06": 7.12, "dielectric-dependent hybrid": 8.35}], "agreement": {"margin": 0.02, "all methods": {"on_each_member's_sign": {"agree": 3, "disagree": 0}, "on_each_pair's_order": {"agree": 2, "disagree": 0, "too_close_to_tell": 1}}, "PBEsol against r²SCAN+rVV10": {"on_each_member's_sign": {"agree": 3, "disagree": 0}, "on_each_pair's_order": {"agree": 2, "disagree": 0, "too_close_to_tell": 1}, "mean_difference": -0.9, "mean_absolute_difference_as_percent_of_the_mean_size": 15.5, "mean_absolute_difference_in_changes_between_members_as_percent_of_their_mean_size": 16.7}, "LDA against r²SCAN+rVV10": {"on_each_member's_sign": {"agree": 3, "disagree": 0}, "on_each_pair's_order": {"agree": 2, "disagree": 0, "too_close_to_tell": 1}, "mean_difference": -0.57, "mean_absolute_difference_as_percent_of_the_mean_size": 9.8, "mean_absolute_difference_in_changes_between_members_as_percent_of_their_mean_size": 55.6}, "HSE06 against r²SCAN+rVV10": {"on_each_member's_sign": {"agree": 3, "disagree": 0}, "on_each_pair's_order": {"agree": 2, "disagree": 0, "too_close_to_tell": 1}, "mean_difference": 1.02, "mean_absolute_difference_as_percent_of_the_mean_size": 17.6, "mean_absolute_difference_in_changes_between_members_as_percent_of_their_mean_size": 20.4}, "dielectric-dependent hybrid against r²SCAN+rVV10": {"on_each_member's_sign": {"agree": 3, "disagree": 0}, "on_each_pair's_order": {"agree": 2, "disagree": 0, "too_close_to_tell": 1}, "mean_difference": 2.45, "mean_absolute_difference_as_percent_of_the_mean_size": 42.1, "mean_absolute_difference_in_changes_between_members_as_percent_of_their_mean_size": 74.1}}}]}